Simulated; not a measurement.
{"fragment": "TiI4", "formula": "TiI4", "covered_by": "I*, 9 in the cell, or 6.4 a nm²", "face": "Al₃Ti(110)", "about": "Part of a network of reactions for the thermal atomic layer deposition of Al3Ti on itself. The slab was cut from the crystal at rev-vdW-DF2's lattice (a = 3.833, c = 8.610 Å), and is 8.1 Å thick, with its lowest 57% of atoms held and Al outermost. In rev-vdW-DF2 it had the lowest surface energy of 23 endings of 9 low-index faces that aren't polar, each in its smallest cell, at chemical potentials midway between those of the film's equilibria with its two neighbouring solids. In rev-vdW-DF2's tests of this slab with Cl, CO and an adatom, a finer k-mesh than the energies' moved an energy of adsorption by up to 0.03 eV (1.9%), a wider cell (where the site was the same) by 0.007 eV (0.5%), and more held layers by 0.07 eV (4.5%), where the percentages are of those energies' mean size.", "method": "Plane-wave PAW DFT in our DFT code. rev-vdW-DF2 made the structures and vibrations, from starts that learned potentials proposed, and r²SCAN+rVV10, optB88-vdW and RPBE are single points on those structures. optB88-vdW is close kin to rev-vdW-DF2, so their agreement shows little. RPBE has no dispersion, so it binds large fragments too weakly, to the slab and to each other. A star marks what is adsorbed. Energies are electronic, with no zero-point energy unless they say so. PET-MAD ran with D3 dispersion. The slab is Al66Ti18, with its lowest 48 atoms held, in a cell of 1.40 nm² by 30 Å, with a dipole correction. Its k-mesh is 2×2 shifted for structures and 3×3 shifted for energies, which are extrapolated from a Gaussian smearing of 0.2 eV. Each energy had a search for lower electronic states. rev-vdW-DF2's also tested for a magnet, and the other methods have spin only where it found one. In a bond or a structure the slab's atoms are marked (s) and the layer's (l), and z is from the slab's highest atom under the layer alone. Atoms count as bonded within 1.22 times the sum of their covalent radii plus 0.1 Å, and hollows of different stacking aren't told apart. Wavenumbers are with the slab held still, so by the reduced mass the stretch of a bond to one of its atoms is too low, by up to about half where that atom is much the lighter. The layer is held still too, so the stretch of a heavy atom's bond to one of its light atoms can be several times too low. The layer's copies are spectators, and whatever the equation names is added to them. Every structure has that same count, which stay whole on the slab but are arranged anew, and its energy is taken against the layer alone, as its own search arranged it, which needn't be the lowest way. What is added can squeeze the spectators into the rest of a small cell, which can cost more than on a wide face at this coverage. Only a metal atom that is added, bare or in a complex, may bond to spectators, and not if one of its ligands is their like. Any other bond to one counts as another species, and so as another step. Whether such a layer would form, or last at a process's temperature, isn't tested here.", "the_layer_alone_in_rev-vdW-DF2": {"copies_by_their_bonds": {"I to 1 Al": 3, "I to 1 Al and 1 Ti": 2, "I to 2 Al and 1 Ti": 2, "I to 2 Al": 2}}, "known_errors": ["Against 9 binding energies of H, O and small molecules on Ru, Rh and Ir, derived from measurements, the mean absolute error was 0.33 eV (29% of the mean size) in rev-vdW-DF2, 0.49 (43%) in r²SCAN+rVV10, 0.33 (29%) in optB88-vdW and 0.29 (25%) in RPBE. In rev-vdW-DF2, all of them were too strong. RPBE's error is mostly that of NH₃ and two alkanes, which it binds too weakly or not at all. In rev-vdW-DF2, 7 differences between them of over 0.2 eV (0.61 on average) were 25% off, and 100% had the right sign. So rev-vdW-DF2 missed our pass mark (0.2 eV and 25%, with differences under 50% off and 85% right in sign). Trends between faces are barely tested. No measured case had a halogen, a precursor or a large ligand, or was on Mo or a compound.", "In all 26 whole reactions that were checked against tabulated enthalpies (of metal halides, carbonyls and RuO₄), all four methods put the way from the gaseous precursor to the film too far uphill, by a mean 1.6 to 1.9 eV a molecule (47% to 57% of the mean size). Their spread doesn't show this error, and how it's shared among the steps is unknown.", "That check is of clean faces. Among spectators only two values were checked, water's binding among O on Ru and CO's barrier to burning among O on Rh (with 0.44 of a layer, against the measured 0.5), and the mean absolute error was 0.18 eV (20% of the mean size) in rev-vdW-DF2, 0.33 (37%) in r²SCAN+rVV10, 0.18 (21%) in optB88-vdW and 0.27 (30%) in RPBE. These are too few for a pass.", "A lower arrangement may exist. A fragment that is no step's reactant has seldom had such a start.", "Of 161 random states and tops on covered faces, a search twice as long from another seed found one lower by over 0.1 eV for 29 (18%), by 1.12 eV at most, and only a higher one for 25. It found one for 1 of the 2 that had none.", "In 14 random cases with no spin in the narrower cells, VASP's r²SCAN+rVV10 gave the saddles' heights over their two ends within 0.008 eV of this program's on average (1.0% of their mean size), and 0.04 eV at worst."], "search": "The learned potential PET-MAD relaxed 56 starts, and then 48 changes to the lowest. The starts brought the free molecule down onto the layer or into a hole in it, or took its poses from the clean face, so a lower form may lie behind a barrier. Some were set aside, as one of the slab's atoms left its site (11 starts); two spectators came within bonding distance (10 starts); it bonded to a spectator (2 starts); a spectator rose out of contact with the slab (1 start). Another learned potential relaxed the lowest again. DFT relaxed 4 of the proposed structures.", "reaction": "TiI4(g) → TiI4*", "its_energy_eV": {"covered": {"rev-vdW-DF2": -0.6, "r²SCAN+rVV10": -0.65, "optB88-vdW": -0.77, "RPBE": 0.3, "range": "1.07 eV, 184% of their mean size (0.17 eV without RPBE)", "signs": "differ, but only by RPBE's"}, "clean": {"rev-vdW-DF2": -2.44, "r²SCAN+rVV10": -2.67, "optB88-vdW": -2.42, "RPBE": -1.05}}, "rise_from_the_clean_face_eV": {"rev-vdW-DF2": 1.84, "r²SCAN+rVV10": 2.02, "optB88-vdW": 1.64, "RPBE": 1.35, "range": "0.67 eV, 39% of their mean size (0.38 eV without RPBE)", "signs": "agree"}, "in_rev-vdW-DF2": {"bonded": "it lies clear of the slab", "bonded_on_the_clean_face": "Ti to 4 Al and 1 Ti; I to 1 Al (×4)", "bonds_to_the_slab_Å": "none, and the nearest contact is 5.67 Å", "own_bonds_Å": {"Ti1–I2": 2.55, "Ti1–I3": 2.55, "Ti1–I4": 2.55, "Ti1–I5": 2.55}, "bader_charge_e": -0.01, "bader_charges_e": {"Ti1": 1.54, "I2": -0.39, "I3": -0.39, "I4": -0.39, "I5": -0.39}, "work_function_eV": {"the_layer_alone": 5.03, "with_it": 5.0}, "wavenumbers_cm-1": "9 10 13 16 18 22 49 50 61 64 64 155 311 313 322", "to_the_nearest_spectators_Å": ["I5–I(l) 3.97", "I2–I(l) 4.00", "I3–I(l) 4.07"], "structure_Å": "Ti1 0.00 0.00 6.05; I2 0.36 -2.31 5.02; I3 1.99 1.51 5.50; I4 -0.26 -0.21 8.57; I5 -2.12 1.00 5.03; I(l) -3.96 2.21 1.73; I(l) 2.39 -3.38 1.74; I(l) 0.76 0.71 1.70"}, "notes": ["TiI4* is bound differently on the clean face (Ti to 4 Al and 1 Ti; I to 1 Al (×4)), so the two faces' values are of unlike states."], "doubts": ["Some of these results are doubtful; see the notes after them."], "notes_on_the_results": {"doubts": ["TiI4* on the clean face has a moment in r²SCAN+rVV10 that differs from rev-vdW-DF2's by over 2 μB, so that energy may include the slab's own magnetism."]}, "run_times": ["a search for a fragment's layers with the learned potential PET-MAD (102 atoms): 2,331 s on 16 vCPUs (AMD EPYC).", "anneals by molecular dynamics, and relaxations with a learned potential, and not DFT (93 atoms): 126 s on one shared H100.", "relaxations with a learned potential, and not DFT, 2 runs (93 to 98 atoms): 2 to 3 s each on one shared H100.", "rev-vdW-DF2 relaxation of a slab in our DFT code, 9 runs (93 to 98 atoms): 78 to 662 s each on 16 vCPUs (AMD EPYC, Intel Xeon).", "rev-vdW-DF2 single point on a slab in our DFT code, with a search for lower electronic states, 4 runs (93 to 98 atoms): 39 to 720 s each on 16 vCPUs (AMD EPYC, Intel Xeon).", "a search for a fragment's poses with the learned potential PET-MAD (89 atoms): 531 s on 16 vCPUs (AMD EPYC).", "a search for a fragment's poses among spectators with the learned potential PET-MAD (98 atoms): 559 s on 16 vCPUs (Intel Xeon).", "r²SCAN+rVV10 single point on a slab in our DFT code, with a search for lower electronic states, 2 runs (93 to 98 atoms): 134 to 362 s each on 16 vCPUs (AMD EPYC, Intel Xeon).", "optB88-vdW single point on a slab in our DFT code, with a search for lower electronic states, 2 runs (93 to 98 atoms): 44 to 111 s each on 16 vCPUs (AMD EPYC, Intel Xeon).", "RPBE single point on a slab in our DFT code, with a search for lower electronic states, 2 runs (93 to 98 atoms): 75 to 87 s each on 16 vCPUs (Intel Xeon).", "rev-vdW-DF2 force constants of an adsorbate by finite differences in our DFT code (98 atoms): 470 s on 16 vCPUs (AMD EPYC)."]}